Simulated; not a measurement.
{"formula": "MnSnTeO6", "space_group": "P-31c", "property": "Mössbauer parameters", "of": {"nucleus": "119Sn"}, "method": {"name": "r²SCAN", "program": "dft", "known_error": "In our tests its isomer shifts missed 27 measured ones by 0.12 mm/s on average, and its splittings were typically a quarter off, and too large for tin(II)."}, "notes": ["The parameters are for atoms at rest. Velocities are for the γ ray of 23.87 keV. They are calculated without the U, on the structure and in the magnetic order that r²SCAN+U gave. The splitting has the sign of eQVzz, for the excited level's tabulated quadrupole moment Q of −132 mb (Stone, IAEA, INDC(NDS)-0833, 2021).", "The hyperfine field rests on the calculated magnetic order, leaves out its orbital and dipolar parts, and isn't given as a value. At Sb in Pd₂MnSb it was 15% too large (Phys. Rev. C 13, OSTI 7362589).", "The isomer shift is against CaSnO₃ or SnO₂, from the density at the nucleus by a straight line that is fitted to the measured shifts of 27 sites. How well it ranks similar crystals hasn't been tested.", "Spin–orbit coupling is left out, which can move the gradients at and beside Sn and Te. In our tests it moved some heavy elements' by next to nothing, and Bi's in Bi₂Se₃ by over half.", "The gradients are those of the magnetic state, whose order, uneven filling of the orbitals or slight distortion can give a site a gradient or an asymmetry that the structure's symmetry forbids.", "The remaining notes are on the crystal's structure and ground state.", "In our tests on oxides of divalent Mn or Ni, the gap in r²SCAN with a U was mostly too narrow, by up to 1.8 eV.", "r²SCAN+U can choose the wrong magnetic order, or give one to a crystal that really has none."], "caution": "The crystal's structure or ground state is in some doubt; see the notes after the results.", "values": {"sites": {"Sn": {"isomer_shift_mm_per_s": 0.16, "quadrupole_splitting_mm_per_s": -0.63, "Vzz_1e21_V_per_m2": 7.55, "asymmetry": 0, "Vzz_axis": "along c", "contact_hyperfine_field_T": null}}}, "structure": {"cell": {"a": 5.244, "c": 9.256}, "sites": [["Mn", "2b", 0, 0, 0], ["Sn", "2c", "1/3", "2/3", 0.25], ["Te", "2d", "2/3", "1/3", 0.25], ["O", "12i", 0.019, 0.3661, 0.6344]], "relaxed_in": "r²SCAN+U (U = 1.7 eV on Mn)", "starting_structure": "a calculated one from the Alexandria database"}, "ground_state": {"method": "r²SCAN+U", "program": "dft", "energy_above_hull_meV_per_atom": 49, "magnetic_order": "antiferromagnetic"}, "notes_on_the_results": {"notes": ["At Sn the calculation gives a contact hyperfine field of zero.", "By Löwdin's projections, Sn's valence shell holds 0.84 s and 1.46 p electrons, of which the p orbital along the axis of Vzz holds 0.47 electrons, and the two across it 0.50 each on average. These counts move charge from anions to cations, so they compare only between sites with like neighbours, and to about 0.03 electron. In our tests an imbalance of under 0.2 electron followed the gradient poorly. In a few test crystals an s electron was worth about +3.6 mm/s of shift, and a p electron −0.4.", "The remaining notes are on the crystal's structure and ground state.", "The crystal lies 49 meV per atom above another structure of this formula, one from OQMD in space group P321.", "In rougher runs, whose k-points may differ, another magnetic order lies only 2.6 meV per Mn above the one that is given, and has a gap in r²SCAN+U that is about 0.3 eV narrower."]}, "run_times": {"this_property": ["r²SCAN single point (18 atoms, 48 k-points, spin-polarised): 11 s on 4 vCPUs (AMD EPYC).", "r²SCAN single point (18 atoms, 196 k-points, spin-polarised): 8 s on 16 vCPUs (AMD EPYC).", "r²SCAN single point with electric field gradients (18 atoms, 196 k-points, spin-polarised): 17 s on 16 vCPUs (AMD EPYC).", "r²SCAN single point (18 atoms, 196 k-points, spin-polarised): 19 s on 16 vCPUs (AMD EPYC).", "Together these used 12 vCPU-minutes."]}}